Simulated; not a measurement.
{"formula": "La8As3Te4S", "space_group": "R-3m", "property": "optical response and colour of a metal", "method": {"name": "r²SCAN+rVV10", "program": "dft", "known_error": "In our tests on 21 metals, its reflectance near 633 nm missed the measured one by 4 percentage points in the median, but by 19 to 28 in copper, TiN and AuAl₂, and in an earlier test by 38 in VN."}, "notes": ["The spectrum is that of independent particles, without local fields or spin–orbit coupling. The free electrons' damping isn't calculated, but taken as 0.1 eV. The transitions between bands are smeared by 0.1 eV, and their lifetimes, which would smooth peaks and dips, are left out.", "A reflectance is a flat surface's at normal incidence, and the colour is that of its mirror reflection in daylight. They and ε are means over polarisations. The film is free-standing and has that mean ε, and the sunlight is AM1.5G. The sphere is far smaller than the wavelength, and a value for a range is a mean over photon energy. The dip is the lowest clear local minimum from 390 to 750 nm, and its place is only rough.", "r²SCAN+rVV10 misplaces the f levels of La, so the transitions from or to them are unreliable.", "The lowest plasmon is taken as the first energy at which ε₁ rises through zero with an ε₂ under 2, or under 5 if that zero is sharp. The strongest peak of energy loss can lie far higher."], "structure": {"cell": {"a": 8.782, "c": 22.268}, "sites": [["La", "6c", 0, 0, 0.241], ["La", "18h", 0.1656, 0.8344, 0.5733], ["As", "9d", 0.5, 0, 0.5], ["Te", "3a", 0, 0, 0], ["Te", "9e", 0.5, 0, 0], ["S", "3b", 0, 0, 0.5]], "relaxed_in": "r²SCAN+rVV10", "starting_structure": "a calculated one from the Alexandria database"}, "values": {"unscreened_plasma_energy_of_free_electrons_eV": 2.97, "least_unscreened_plasma_energy_over_polarisations_eV": 2.47, "polarisation_of_plasmon_and_onset": "across c", "lowest_plasmon_eV": 1.55, "interband_onset_eV": null, "width_of_clear_window_above_plasmon_eV": 0.0, "reflectance_percent": {"450 nm": 26, "550 nm": 24, "633 nm": 16, "650 nm": 14}, "permittivity_at_633_nm": {"ε1": 4.9, "ε2": 1.8}, "dip_in_reflectance": {"wavelength_nm": 740, "reflectance_percent": 9}, "interband_ε2": {"0.5 eV": 23, "0.75 eV": 19, "1 eV": 8.4, "1.25 eV": 3.5, "1.5 eV": 1.9, "2 eV": 1.8, "3 eV": 5.4, "5 eV": 8.5}, "colour_CIELAB": {"L*": 55, "a*": -7, "b*": -6, "C*": 9}, "sunlight_absorbed_by_an_opaque_piece_percent": 61, "daylight_through_a_10_nm_film_percent": 67, "width_of_hyperbolic_range_eV": 0.0, "absorption_of_a_small_sphere_in_water_um2_per_um3": {"400 to 700 nm": 8.7, "700 to 1350 nm": 20}, "mean_interband_ε2_from_800_to_2500_nm": 9.5}, "ground_state": {"method": "r²SCAN+rVV10", "program": "dft", "energy_above_hull_meV_per_atom": 4, "magnetic_order": "none"}, "notes_on_the_results": {"notes": ["The free electrons' plasma energy is 2.97 eV (3.2 across c and 2.5 along c). The plasmon is given for light polarised across c, where the crystal conducts best. With the transitions between bands, the lowest plasmon lies at 1.55 eV, where that polarisation's ε₁ rises through zero and ε₂, with the free electrons' part, is 1.5. By axis, the lowest plasmons are: 1.55 eV across c and none under 8 eV (a zero at 0.54 eV is too damped) along c.", "Up to 8 eV, the mean ε₂ of the transitions between bands has a local peak of 9.0 at 4.1 eV. For light polarised across c, the ε₂ of the transitions between bands is already over 1 at 0.3 eV, the lowest energy that is looked at, so no onset is given. It is over 1 at the plasmon, so no clear window, in which it would stay under 1, opens there.", "Between 0.5 and 5 eV, a small sphere of it in water absorbs with its most prominent peak at 1.36 eV, where its cross-section for each volume is 58 μm² per μm³ and ε is −3.3 + 2.0i for the polarisation that absorbs most. The sphere's plasmon needs ε₁ near −3.5 and a small ε₂.", "From 0.54 eV to 0.79 eV, ε₁ is negative for one polarisation and positive for another, and that is the widest of several such stretches. But to count as hyperbolic it has to be larger in size than ε₂ in both, and no such range is 0.05 eV wide. Within that stretch it comes nearest at 0.60 eV, where ε is −46 + 21i across c and 11 + 14i along c."]}, "run_times": {"this_property": ["r²SCAN+rVV10 single point with independent-particle optics (16 atoms, 5×5×5 k-mesh, 331 bands, k·p interpolation between the k-points): 73 s on 16 vCPUs (AMD EPYC)."]}}